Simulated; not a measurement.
{"formula": "EuHg3", "space_group": "P6_3/mmc", "property": "barrier to an atom's migration", "of": {"atom": "Hg", "mechanism": "vacancy", "path": "the easiest that leads in all three directions"}, "method": {"name": "r²SCAN in a supercell, on paths from nudged elastic bands in the learned potential PET-OMat", "program": "The DFT code, with UPET 0.3.1 and ASE 3.30 for the paths", "known_error": "For vacancies in eight pure metals in our tests, plain r²SCAN missed measured barriers by 0.12 eV on average."}, "notes": ["The barrier is the least energy, above the lowest form of one isolated vacancy, at which the hops that were found join into one network in three directions. The energy to make the vacancy, its binding to other defects, and zero-point motion are left out.", "The supercell has 48 atoms and repeats every 11.8 Å, with the crystal's lattice held. The vacancy is neutral, since the crystal is a metal.", "The potential's own figures and the size corrections come from structures that the learned potential PET-OMat relaxed and DFT didn't. The potential was trained on PBE.", "Each energy has its own size correction, for the strain between the defect and its periodic copies, which the potential finds in a cell of 288 atoms.", "The search follows a limited number of forms and hops, and can miss a lower path.", "Fixed settings of the search for hops, unless a run says otherwise: BFGS relaxes the defect's forms to 0.015 eV/Å or for 150 steps, whichever comes first. Each hop is first relaxed halfway along, in up to 5 of the roomiest ways past the atoms in between. Only hops that may bear on a barrier, and a few more, get a band, by one of those ways. Another way gets one only if its middle lies below that band's top, so a lower way can be missed. A band starts with 5 to 9 images between its ends, and has springs of 1 eV/Å² and the improved tangent. FIRE moves it to 0.3 eV/Å or for 25 steps, and then, with its top image climbing and looser limits for the others, to 0.04 eV/Å or for 80 steps. A band that passes a resting place is split there. A top image that hasn't settled is then moved on its own, by BFGS. A hop is given up if its ends relax to other places, if over 0.12 eV/Å is left on its top image, or if an atom jumps over 2.2 Å between images. In a larger cell BFGS relaxes each form and saddle to 0.01 eV/Å or for 110 steps, with a saddle kept from moving along its unstable mode, or along its band if none is found. It counts as lost there if its fastest atom's distance to one of its 4 nearest neighbours changes by over 0.3 Å. Any band still running 120 minutes into the search is stopped, and so is any relaxation at 180 minutes.", "Fixed settings of the denser bands in PET-OMat: up to 12 hops that still have no saddle, and may decide the easiest path or the barrier that was asked for, get such bands from two starts, and keep the lower. Those have 7 to 35 images between their ends, whatever number the run has set, and springs of 5 eV/Å². FIRE moves them whole for up to 250 steps, and only then do their top images climb, by BFGS. They are given up 220 minutes into the search, and in this potential the search's other two limits on time are 180 minutes longer than usual.", "Fixed settings of DFT's correction of a hop: it takes up to 10 quasi-Newton steps, which start from the potential's force constants and move no atom over 0.2 Å. They end once the next is predicted to change the energy by under 0.02 eV, or 0.06 after the last that is allowed, and that change is added. A saddle whose first forces reach 0.15 eV/Å (rms) is also tested by a step off it, if any step is left.", "The values leave out spin–orbit coupling.", "The remaining notes are on the crystal's structure and ground state.", "r²SCAN puts Eu's filled 4f levels too high, which narrows the gap of a compound of divalent Eu or closes it, and its volume can be 5% too small.", "r²SCAN can choose the wrong magnetic order in a metal."], "caution": "Some of these results are doubtful; see the notes after them.", "values": {"barrier_in_all_three_directions_eV": 0.36, "hops_calculated_in_DFT": [{"between": "two Hg sites", "length_Å": 3.18, "saddle_above_the_lowest_form_eV": 0.31}, {"between": "two Hg sites", "length_Å": 3.57, "direction": "along a", "saddle_above_the_lowest_form_eV": 0.36}], "neighbours_of_the_moving_atom": {"at_the_limiting_saddle": "5 Hg at 3.09 to 3.43 Å and 3 Eu at 3.11 Å", "nearest_other_atom_there": "Hg at 4.25 Å", "nearest_Hg_there_had_they_not_moved": "3.20 to 3.59 Å", "nearest_Hg_when_it_is_on_its_lattice_site": "8 at 3.18 to 3.57 Å"}, "size_correction_in_the_barrier_eV": 0.03, "by_the_learned_potential_alone": {"barrier_in_all_three_directions_eV": 0.43, "energies_along_the_limiting_hop_without_size_correction_eV": [0.0, 0.08, 0.24, 0.36, 0.4, 0.36, 0.24, 0.09, 0.0], "limiting_hop_bows_by_Å": 0.2}}, "structure": {"cell": {"a": 6.841, "c": 5.122}, "sites": [["Eu", "2c", "1/3", "2/3", 0.25], ["Hg", "6h", 0.8407, 0.6814, 0.25]], "relaxed_in": "r²SCAN", "starting_structure": "a calculated one from the Materials Project"}, "ground_state": {"method": "r²SCAN", "program": "dft", "energy_above_hull_meV_per_atom": 0, "magnetic_order": "antiferromagnetic"}, "notes_on_the_results": {"notes": ["For the lowest vacancy and the other saddle, DFT's energy is that of a structure which the potential relaxed and DFT didn't, since DFT's forces on it were already small. Only hops between Hg's own sites were tried, though in an alloy a path through another element's may be lower.", "The supercell's net moment is 0.0 μB with the vacancy at rest, and 0.0 at the saddle. Each was started from one pattern of spins, and other states of the spins or orbitals, which weren't searched, could shift the barrier.", "On the potential's vacancy and saddle, r²SCAN found forces of 0.03 eV/Å (rms). Relaxing the saddle in r²SCAN moved atoms by up to 0.10 Å. That took 1 step for the saddle.", "Of 6 candidate hops, the potential has a finished band for 3. With no correction for the cell's size, it has the limiting hop's top at 0.40 eV. The lowest hop that this calculation left to the potential is one of 3.27 Å along a, with its top at 0.42 eV. Those with no finished band include one of 4.56 Å, whose roughly relaxed middle lies at 1.36 eV.", "The easiest path, which crosses the crystal along c, takes 0.31 eV, by a calculation that rests partly on structures which only the potential relaxed.", "To the potential this lattice is squeezed, with a mean pressure of 1.2 GPa, which can shift its own values. PET-OMat takes no spins as input, and learned mostly from parallel ones.", "In the supercell the potential has 0.36 eV for the saddle that limits its own easiest path, and on the same structures, with no atom moved, a second potential, MACE-MPA-0, has 0.35 eV."]}, "run_times": {"this_property": ["The learned potential PET-OMat, relaxations and nudged elastic bands for a vacancy's hops, then single points of the smaller cell in MACE-MPA-0 (47 atoms, at least 3 paths, minima and saddles relaxed again with 287 atoms): 58 s on 16 vCPUs (AMD EPYC).", "The learned potential PET-OMat, finite-difference Hessian to precondition DFT's steps, 3 runs (47 atoms): 22 to 29 s each on 4 vCPUs (Intel Xeon), summing to 77 s.", "r²SCAN single point, 4 runs (47 atoms, 4×4×4 k-mesh, spin-polarised): 3.5 to 5.2 min each on 16 vCPUs, summing to 17 min.", "Together these used 4.9 vCPU-hours."]}}